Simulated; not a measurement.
{"formula": "CsKPtBi2", "space_group": "Pmma", "property": "orbital make-up of the electronic states", "method": {"name": "r²SCAN+rVV10, with Löwdin's projections of the states", "program": "our DFT code", "known_error": "In our tests on 61 crystals, our DFT code and VASP agreed within 0.05 eV on a centre and 1 point on a share nine times in ten, but another choice of orbitals often changes a share by 10 to 60% of itself, and typically moves a centre by 0.1 eV, or by 0.3 for an early metal's d and 0.7 for a metal's p."}, "notes": ["Our DFT code projects the states on free atoms' orbitals, made orthogonal by Löwdin's method, and our own script averages over energy, so counts and shares are approximate.", "A shell's centre is the mean energy of the middle 80% of its filled states, over all its element's atoms, and its marks are the means around their 10% and 90% points. Its count includes its share of the bonds, so a formally empty shell has one too.", "The shares of the highest filled and the lowest empty state are means over any states that are degenerate with them. Those within 0.3 eV can differ, since a flatter band nearby can outweigh that state.", "The rest of the states lies in shells that aren't named, such as most elements' outer s, or in no orbital, as between the atoms. Most metals' empty p shells aren't projected on, so their neighbours' counts and shares take in part of that weight.", "The empty d shell of Cs isn't projected on, so the other atoms' shares take in part of that weight.", "These states are calculated without spin–orbit coupling, which would split Bi 6p, Cs 5p and Pt 5d, and could mix or swap the make-up of the band edges.", "The remaining notes are on the crystal's structure and ground state.", "The ground state's two gaps alone don't show whether spin–orbit coupling has inverted the bands.", "Without spin–orbit coupling, the gap in r²SCAN+rVV10 of a compound of Pb, Bi or Po can be far wider than the real one, as it is in PbTe and Bi₂Te₃."], "values": {"filled_shells": {"Cs 5p": {"electrons_per_atom": 6.0, "centre_eV": -9.92, "lower_mark_eV": -10.2, "upper_mark_eV": -9.6}, "K 3p": {"electrons_per_atom": 6.0, "centre_eV": -14.86, "lower_mark_eV": -15.0, "upper_mark_eV": -14.8}, "Pt 5d": {"electrons_per_atom": 9.2, "centre_eV": -2.35, "lower_mark_eV": -3.7, "upper_mark_eV": -0.8}, "Bi 6s": {"electrons_per_atom": 1.8, "centre_eV": -10.63, "lower_mark_eV": -11.9, "upper_mark_eV": -7.4}, "Bi 6p": {"electrons_per_atom": 3.7, "centre_eV": -2.08, "lower_mark_eV": -4.6, "upper_mark_eV": -0.5}}, "shares_within_0.3_eV_of_the_valence_band_top_percent": {"Bi 6p": 62, "Pt 5d": 32, "Bi 6s": 1, "the rest": 5}, "shares_within_0.3_eV_of_the_conduction_band_bottom_percent": {"Bi 6p": 71, "Pt 5d": 6, "Bi 6s": 4, "the rest": 18}, "shares_of_the_highest_filled_state_percent": {"Bi 6p": 60, "Pt 5d": 35, "Bi 6s": 2, "the rest": 3}, "shares_of_the_lowest_empty_state_percent": {"Bi 6p": 68, "Pt 5d": 10, "the rest": 21}}, "structure": {"cell": {"a": 6.884, "b": 7.175, "c": 7.474}, "sites": [["Cs", "2e", 0.25, 0, 0.2421], ["K", "2f", 0.25, 0.5, 0.3497], ["Pt", "2b", 0, 0.5, 0], ["Bi", "4k", 0.25, 0.2896, 0.797]], "relaxed_in": "r²SCAN+rVV10", "starting_structure": "a calculated one from the Alexandria database"}, "ground_state": {"method": "r²SCAN+rVV10", "program": "our DFT code", "energy_above_hull_meV_per_atom": 7, "magnetic_order": "none"}, "notes_on_the_results": {"notes": ["Energies are from the valence-band top, and states are counted down to −12 eV, or −17 for Cs 5p, K 3p, Bi 6s and Bi 6p. A shell may have gaps between its marks, so its centre is a mean and needn't be a level. Weight in a distant band can pull a mark far out, and the centre too.", "The highest energy at which Cs 5p holds most of the states is −9.49 eV, with no empty range between that and the next filled states. The highest energy at which K 3p holds most of the states is −14.74 eV, and the next band begins 2.60 eV above that."]}, "run_times": {"this_property": ["Our DFT code, r²SCAN+rVV10 single point with density of states (10 atoms, 80 k-points, 8×8×8 k-mesh for the density of states): 48 s on 16 vCPUs (Intel Xeon)."]}}